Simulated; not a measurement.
{"formula": "AgC3N2H6S", "space_group": "P-1", "property": "band gap under pressure", "method": {"name": "r²SCAN+rVV10, from cells of slightly less and more volume with the shape and atoms relaxed, at 0 K", "program": "dft", "known_error": "In our tests of r²SCAN on nine mostly stiff crystals without moments, the gap's dE/d ln V was on average 1.0 eV from the measured one and its dE/dP 7 meV per GPa, though a soft crystal's error per GPa can be many times that."}, "notes": ["Its molecules, chains or layers are only weakly bound to one another, so the modulus, and any slope per GPa, is rough.", "The remaining notes are on the crystal's structure and ground state.", "r²SCAN+rVV10 puts Cu's and Ag's filled d levels too high, so such a compound's gap is typically 0.6 to 1.1 eV too narrow, and can close."], "caution": "Some of these results are doubtful; see the notes after them.", "structure": {"cell": {"a": 5.909, "b": 6.994, "c": 7.371, "alpha": 73.72, "beta": 70.31, "gamma": 81.85}, "sites": [["Ag", "2i", 0.0287, 0.1491, 0.1051], ["C", "2i", 0.3915, 0.7541, 0.1337], ["C", "2i", 0.4621, 0.0629, 0.4116], ["C", "2i", 0.4997, 0.7169, 0.6337], ["N", "2i", 0.2424, 0.6766, 0.6912], ["N", "2i", 0.3988, 0.2592, 0.9345], ["H", "2i", 0.1904, 0.7002, 0.5679], ["H", "2i", 0.2215, 0.5295, 0.7613], ["H", "2i", 0.2708, 0.0466, 0.4383], ["H", "2i", 0.3956, 0.3421, 0.4953], ["H", "2i", 0.4381, 0.9907, 0.7216], ["H", "2i", 0.4358, 0.3632, 0.242], ["S", "2i", 0.0977, 0.7668, 0.2354]], "relaxed_in": "r²SCAN+rVV10", "starting_structure": "a measured one from the Crystallography Open Database"}, "values": {"gap_slope_with_pressure_meV_per_GPa": 34.0, "gap_slope_with_log_volume_eV": -0.56, "least_direct_gap_slope_with_log_volume_eV": -0.42, "hydrostatic_bulk_modulus_GPa": 16.6}, "ground_state": {"method": "r²SCAN+rVV10", "program": "dft", "energy_above_hull_meV_per_atom": 168, "band_gap_eV": 3.43, "magnetic_order": "none"}, "notes_on_the_results": {"notes": ["With 2% less and more volume (steps of 0.02 in ln V), and the shape and atoms relaxed, the pressure changes by +0.36 and −0.31 GPa, which is a bulk modulus of 16.6 GPa. Each 1% of volume changes a by 0.33%, b by 0.47% and c by 0.42%, and the angles too.", "The r²SCAN+rVV10 gap changes by +12 meV when squeezed and by −11 meV when stretched, so dE/d ln V is −0.56 eV and dE/dP is 34.0 meV per GPa.", "The least direct gap changes by +8 meV when squeezed and by −9 meV when stretched, so its dE/d ln V is −0.42 eV and its dE/dP is 25.3 meV per GPa.", "A slope of under 1 eV in the volume is within the method's error, so even its sign is unsure.", "The remaining notes are on the crystal's structure and ground state.", "Its volume ends 6% smaller than in the measured structure from which it began. The calculation leaves out thermal and zero-point expansion."]}, "run_times": {"this_property": ["r²SCAN+rVV10 relaxation in a fixed cell, 11 runs (26 atoms, 175 k-points): from 16 s (1 step) to 44 s (7 steps) on 16 vCPUs (AMD EPYC), summing to 5.7 min.", "r²SCAN+rVV10 single point with band energies, 3 runs (26 atoms, 36 k-points): from 11 s (bands at 85 k-points) to 12 s (bands at 97 k-points) on 16 vCPUs (AMD EPYC), summing to 34 s.", "Together these used 1.7 vCPU-hours."]}}